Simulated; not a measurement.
{"formula": "Rb2Zr3OF12", "space_group": "R-3m", "property": "electric field gradients and quadrupole couplings", "method": {"name": "r²SCAN", "program": "dft", "known_error": "In our tests on 74 crystals, 83 quadrupole couplings of various elements lay typically 10% from the measured ones, and within 25% four times in five, though small ones can be far off."}, "notes": ["The gradients are for atoms at rest. Vzz is the tensor's principal value of largest size. A coupling is the size of eQVzz/h, for the isotope's tabulated quadrupole moment Q (Stone, IAEA, INDC(NDS)-0833, 2021). A site's number counts its element's sites in the structure's order.", "The remaining notes are on the crystal's structure and ground state.", "The gap of a halide in r²SCAN is typically 25 to 35% too narrow, by our tests."], "structure": {"cell": {"a": 7.741, "c": 29.829}, "sites": [["Rb", "3a", 0, 0, 0], ["Rb", "3b", 0, 0, 0.5], ["Rb", "6c", 0, 0, 0.1371], ["Zr", "18h", 0.151, 0.849, 0.273], ["O", "6c", 0, 0, 0.2876], ["F", "18f", 0.3513, 0, 0], ["F", "18h", 0.1119, 0.8881, 0.5944], ["F", "18h", 0.1439, 0.8561, 0.2065], ["F", "18h", 0.1636, 0.8364, 0.9257]], "relaxed_in": "r²SCAN", "starting_structure": "a measured one from the Crystallography Open Database"}, "values": {"sites": {"Rb1": {"Vzz_1e21_V_per_m2": 10.5, "asymmetry": 0.0, "Vzz_axis": "along c", "isotope": "87Rb", "quadrupole_coupling_size_MHz": 33.9, "highest_NQR_line_MHz": 17.0}, "Rb2": {"Vzz_1e21_V_per_m2": 2.72, "asymmetry": 0.0, "Vzz_axis": "along c", "isotope": "87Rb", "quadrupole_coupling_size_MHz": 8.78, "highest_NQR_line_MHz": 4.39}, "Rb3": {"Vzz_1e21_V_per_m2": -3.56, "asymmetry": 0.0, "Vzz_axis": "along c", "isotope": "87Rb", "quadrupole_coupling_size_MHz": 11.5, "highest_NQR_line_MHz": 5.75}, "Zr": {"Vzz_1e21_V_per_m2": -7.24, "asymmetry": 0.55, "isotope": "91Zr", "quadrupole_coupling_size_MHz": 30.8, "highest_NQR_line_MHz": 8.77}, "O": {"Vzz_1e21_V_per_m2": -0.057, "asymmetry": 0.0, "isotope": "17O", "quadrupole_coupling_size_MHz": 0.035, "highest_NQR_line_MHz": 0.011}, "F1": {"Vzz_1e21_V_per_m2": 6.38, "asymmetry": 0.21}, "F2": {"Vzz_1e21_V_per_m2": 8.74, "asymmetry": 0.36}, "F3": {"Vzz_1e21_V_per_m2": 4.32, "asymmetry": 0.55}, "F4": {"Vzz_1e21_V_per_m2": -5.86, "asymmetry": 0.78}}}, "ground_state": {"method": "r²SCAN", "program": "dft", "energy_above_hull_meV_per_atom": 0, "magnetic_order": "none"}, "run_times": {"this_property": ["r²SCAN single point with electric field gradients (36 atoms, 108 k-points): 11 s on 16 vCPUs (AMD EPYC)."]}}